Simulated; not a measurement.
{"formula": "MnCo2PtN", "space_group": "P4/mmm", "property": "magnetocrystalline anisotropy and orbital moments", "method": {"name": "r²SCAN with spin–orbit coupling, in the projected form, by second variation, summed by tetrahedra, without the spins' canting", "program": "dft", "known_error": "On 20 ferromagnetic metals in our tests, given their measured structures and orders, it had the measured easy direction for 16 and the anisotropy constant within a factor of two for 10, but another order can reverse its sign. r²SCAN has no unique form for spins that can tilt. On 60 random magnets with small cells, in the DFT code but with smearing, older PAW data and coarser k-meshes, the spin–orbit part in its multicollinear form, which we trust less, differed from the projected form's by a median of 21%, and had the other sign for 6."}, "notes": ["With so heavy an element, second variation can be a third off a self-consistent result.", "The anisotropy is for 0 K, and includes the dipolar energy. We haven't tested the orbital moments against measurements.", "The remaining notes are on the crystal's structure and ground state.", "r²SCAN can give a metal moments that are too large, or that the real one lacks, and can choose the wrong order."], "structure": {"cell": {"a": 3.777, "c": 3.978}, "sites": [["Mn", "1a", 0, 0, 0], ["Co", "2e", 0, 0.5, 0.5], ["Pt", "1c", 0.5, 0.5, 0], ["N", "1b", 0, 0, 0.5]], "relaxed_in": "r²SCAN", "starting_structure": "a calculated one from the Alexandria database"}, "values": {"anisotropy_constant_MJ_per_m3": -6.32, "anisotropy_energy_meV_per_magnetic_atom": -0.75, "easy_plane_at_right_angles_to": "c", "direction_is_clear_of_the_k_point_error": true, "field_that_turns_it_out_of_the_plane_T": 11, "spin_magnetisation_T": 1.51, "orbital_moments_μB": {"spins along c": {"Mn": 0.015, "Co": 0.071, "Pt": 0.081, "N": 0.004}, "spins along a": {"Mn": 0.011, "Co": 0.05, "Pt": 0.101, "N": 0.004}}}, "ground_state": {"method": "r²SCAN", "program": "dft", "energy_above_hull_meV_per_atom": 40, "magnetic_order": "ferromagnetic"}, "notes_on_the_results": {"notes": ["Spin–orbit coupling is added to the collinear state by second variation. In r²SCAN the spin moments within atomic spheres are Mn 3.21, Co 1.70, Pt 0.35, N 0.05 μB. The magnetic atoms are taken to be those of Mn and Co.", "The spins lie in the plane at right angles to c. Along c they cost 0.75 meV per magnetic atom more, so K = −6.32 MJ/m³, to within about 0.29 from the k-points and how they are summed.", "In meV per magnetic atom, the energy along a less that along c is made of −0.83 from spin–orbit coupling in second variation with smearing, +0.07 from removing the smearing and +0.01 from the dipolar fields between the atoms (without a sample's shape). Half the change in each element's spin–orbit energy is Mn +0.05, Co +0.23, Pt −0.95, N +0.00. That splits what two elements cause together equally between them, and would add up to the first part if second order were exact.", "Orbital moments are means over a site's atoms, projected on orthogonalised (Löwdin) atomic orbitals, in second variation, and positive where parallel to the atom's spin.", "As a magnet it has no easy axis, and so no magnetic hardness.", "The dipolar part is summed over the spin density of the run without spin–orbit coupling. It leaves out each atom's field on itself, taking an atom to be all the points that lie nearest to it.", "In its projected form, r²SCAN sees the spin density only along the direction that is being tested, so a tilt of the spins away from that direction has no exchange field. Symmetry lets the spins cant when they lie along some of these directions. The projected form leaves out the energy of that canting, which can exceed the whole anisotropy, and reverse its sign.", "The finest k-mesh has 5,488 points. The directions' energies are summed on it by tetrahedra, which have no smearing but converge more slowly with the k-mesh. The density, the spin and orbital moments and the elements' shares have a Gaussian smearing of 0.1 eV. The PAW data and the cutoff, of 627 eV, are the defaults of the DFT code."]}, "run_times": {"this_property": ["r²SCAN single point (5 atoms, 686 k-points, spin-polarised): 14 s on 4 vCPUs (Intel Xeon).", "NumPy and SciPy, dipolar sum over the spin density: 3 s on 4 vCPUs (Intel Xeon).", "r²SCAN single point with force-theorem magnetic anisotropy, continued from the converged state (5 atoms, 686 k-points, 5,488-point k-mesh for the non-self-consistent bands, spin-polarised): 1.7 min on 4 vCPUs (Intel Xeon).", "Together these used 7.9 vCPU-minutes."]}}